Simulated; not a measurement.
{"title": "ClF₃ breaking the Si–O back bond of (*O)₂SiF₂, on amorphous SiO₂ with 4.1 F per nm², at site 2", "sort": "cleavage of a back bond", "process": "chemical etching, by neutral molecules or atoms in a vacuum, with no ions, light or solvent", "equation": "(*O)₂SiF₂ + ClF₃(g) → (*O)SiF₃ + *OClF₂", "notation": "A star marks an atom that is bound to the rest of the solid, a dot a dangling bond, and (g) one molecule or atom in the gas.", "surface": "amorphous SiO₂ with 4.1 F per nm². The values are those of this slab's site 2 alone, and a glass's other sites can differ widely, even with the same formula.", "molecules": ["ClF₃, chlorine trifluoride"], "series": [{"series": "A molecule breaks one of a surface atom's bonds (the proton's relay: none; the surface: amorphous SiO₂ with 4.1 F per nm²; the site: 2; the bond: to *O (a back bond); the atom's end groups: F₂; the atom's bonds to the solid: 2)", "what_changes": "the etchant", "here": "ClF₃"}, {"series": "A molecule breaks one of a surface atom's bonds (the etchant: ClF₃; the proton's relay: none; the atom's end groups: F₂; the atom's bonds to the solid: 2; the kind of bond: one to the solid)", "what_changes": "the surface and its site", "here": "amorphous SiO₂ with 4.1 F per nm²; site 2; (*O)₂SiF₂; bond to *O (a back bond)"}, {"series": "A molecule breaks one of a surface atom's bonds (the etchant: ClF₃; the proton's relay: none; the surface: amorphous SiO₂ with 4.1 F per nm²; the site: 2; the atom's end groups at first: F₂; the kind of bond: one to the solid; the earlier steps' gas: HF)", "what_changes": "the number of earlier steps on that atom", "here": "0, (*O)₂SiF₂, bond to *O (a back bond)"}], "method": {"slab": "The slab was cut from a glass that the learned potential PET-MAD-S 1.6 quenched from the melt, and that r²SCAN+rVV10 relaxed to zero stress. Its lower part is held, and the cut bonds there are capped with H or OH. That potential chose which silanols to condense, and annealed the top, and r²SCAN+rVV10 then chose among several forms. F took the place of every silanol's OH, and one Si bears two. For this record DFT relaxed all but the 34 held atoms of the slab's 95 (Si₂₉H₆O₅₄F₆), in a periodic cell of 12.05 by 12.04 Å at 91° (1.45 nm²) that is 27.5 Å high. The cell's sides and the held atoms' places were set beforehand, with our DFT code, another plane-wave PAW code.", "dft": "Plane-wave PAW DFT in VASP 6.6.1, with a cutoff of 500 eV, the Γ point alone, Gaussian smearing of 0.01 eV and a dipole correction. Each gas is one molecule in a box, at the same cutoff. The PAW datasets are VASP's Cl_h, F_GW_new, H_GW, O_GW_new and Si, whose projectors are applied in real space on slabs. Structures were converged on r²SCAN+rVV10's own forces, to 0.03 eV/Å unless a doubt says otherwise, by our optimiser, in which a learned potential only chooses the next point. Each energy is then a single point from a fresh start, with its total moment held at a whole number. Where a closed shell on a slab had orbitals that polarise easily, or a narrow gap, a start with opposed moments was tried too, and a triplet if that won, if the gap was narrow or, in r²SCAN+rVV10, if one atom had filled and empty levels close together. A molecule with a small gap was tried at other total moments. Other methods began from r²SCAN+rVV10's moments, and on a slab kept an open shell's total. The lowest state is given, and that search can miss a lower one. The values in HSE06-D3(BJ), rev-vdW-DF2 and RPBE are such single points on r²SCAN+rVV10's structures, and not those methods' own minima or saddles. RPBE has no dispersion term, so can put a state that dispersion binds, as it does a large adsorbed molecule, far too high. Short launches in RPBE start each run, seed its spins, and print the charges of r²SCAN+rVV10's orbitals, which they then hold still. Their energies and forces, of which VASP can warn, aren't used. HSE06's exact exchange is on VASP's coarser grid (PRECFOCK = Fast), which by an estimate puts about 1% of such cases off by 0.02 to 0.05 eV, or over 10% of a small value.", "search": "Paths were searched with the potential PET-MAD (PET-MAD-S 1.6, learned from r²SCAN without spin), with D3(BJ) added. From 4 choices of reacting atoms it relaxed 108 poses with the bonds half made, tried to climb from 14 of them to saddles, and drove the bonds from 10 other starts, and found 14 paths, repeats included. 5 of the lowest paths were then tried in DFT. The record gives one that runs downhill from the gas if there is one, and otherwise the lowest, preferring those without side reactions. Each saddle has a negative curvature in DFT, and was followed down on both sides. A lower path, or another reaction altogether, may exist. Any barrier between the gas and the path's start wasn't searched for in DFT. Beside those counts, a second search from 32 new starts, with another learned potential, offered DFT two further paths. Paths that begin after some other reaction were refused. That was so for 2 of the first search's tries, so another reaction may come first. The lowest product was also sought by a second search, from new starts.", "clusters": "A value “on a cluster” is the slab's in HSE06-D3(BJ), plus the named method's less HSE06-D3(BJ)'s on H4ClF5O2Si2, which is cut from each structure around the reacting atoms, with H on its 4 cut bonds. A gas is its own cluster. Those runs are PySCF's, all-electron and scalar-relativistic (X2C), with density fitting and no counterpoise correction. The functionals are in x2c-TZVPPall with added diffuse functions, and the VV10 and rVV10 terms are evaluated on densities that were converged without them. CCSD(T) is on restricted Hartree–Fock orbitals in x2c-TZVPPall, with a frozen core, and without the empty natural orbitals that MP2 and HSE06 hardly fill. MP2 adds those orbitals and the step to x2c-QZVPPall with diffuse functions, without extrapolating. Whatever the cluster leaves out, such as most of a molecule's binding by dispersion, stays the hybrid's. As a test of the cut, the change from r²SCAN+rVV10 to HSE06-D3(BJ) in the barrier differs by 0.14 eV between cluster and slab, or 15% of that value. In six steps of deposition, ωB97M-V's values on a cluster lay a mean 0.07 eV (6%) from its values on the whole slab in our DFT code, mostly binding more, and 0.19 eV (25%) for one adsorption.", "zero_point_terms": "They are harmonic, from the vibrations of 10 atoms at and around the reacting bonds, with all the others held. DFT's are from central differences of 0.03 Å, which soften the turning of an X–H, so that a free H₂'s or HF's reads up to about 200i cm⁻¹. "}, "known_errors": ["Where 17 saddles from the same search were set against experiments, mostly for small molecules on silicon and metals, r²SCAN+rVV10's energy from the gas was off by 0.38 eV on average (70% of their mean size), and too low in 16. Against seven measured activation energies of eliminations from silanes, halodisilanes and germanes in the gas, r²SCAN+rVV10 with zero-point terms was off by 0.18 eV on average (8%), and missed our mark on the changes between like reactions (0.28 eV off, or about 100% of their mean size). On those molecules ωB97M-V (7%) and CCSD(T) (5%) met our marks. The highest step of one atom's removal didn't predict the measured activation energies of eight whole etches of Si and SiO₂, and missed our mark. Three of those, all by halogens or their atoms, had a stage for which no path to a stable product was found, and the other five were off by 0.8 eV on average (about 80%). These checks, and any counts of repeated searches, are from calculations in our DFT code, another code. The quickest 26 of 28 steps that were searched afresh in both codes had the same sort of outcome, though in one a search found only a part of the path. Their r²SCAN+rVV10 barriers and other energies differed by a mean 0.018 eV (under 2%), and by at most 0.05 eV but for two reaction energies (0.13 and 0.28 eV), whose searches probably found different products. The other 2 weren't compared.", "In a random 44 steps with a whole barrier, a harder search from another seed moved that by a mean 0.04 eV (3%), and lowered no highest saddle by over 0.05 eV, but in two it found only a barrier 0.3 or 0.5 eV (5 or 48%) higher. Of eight with a partial or stray path, it lowered one by 1.05 eV (75% of those barriers' mean). Of 11 with no barrier, it gave a saddle in one. ", "Energies are electronic ones, extrapolated to no smearing, with no zero-point, thermal or entropy terms and no spin–orbit coupling. They hold for this slab and coverage, and the slab's size wasn't varied for this case."], "doubts": ["In this step both of the molecule's halves form new bonds. A step in which one atom is taken and the rest escapes as a radical wasn't searched, and may be easier.", "Some of these results are doubtful; see the notes after them."], "reacting_bonds": {"mechanism_searched": "The reacting Si atom gains F, and the O atom from which it parts gains ClF₂.", "site_and_mechanism": "directly", "bonds_to_form": ["Si72–F97", "O70–Cl96"], "bonds_to_break": ["F97–Cl96", "Si72–O70"]}, "outcome": "One saddle was found on the path.", "values": [{"quantity": "barrier", "definition": "The energy of the saddle less that of the adsorbed complex. The path itself starts 0.29 eV above the latter, and no barrier between those two was calculated.", "eV": {"r²SCAN+rVV10": 0.92, "CCSD(T) on a cluster": 1.09, "HSE06-D3(BJ)": 1.01, "rev-vdW-DF2": 0.8, "RPBE": 0.66, "ωB97M-V on a cluster": 1.06}, "agreement": "The slab's 3 methods with dispersion span 0.21 eV, or 23% of r²SCAN+rVV10's value.", "zero_point_term_to_add_eV": {"r²SCAN+rVV10": -0.01}}, {"quantity": "saddle's energy from the gas", "definition": "The energy of the saddle less that of the reactants apart. It's negative where the saddle lies below the gas's level.", "eV": {"r²SCAN+rVV10": 0.37, "CCSD(T) on a cluster": 0.71, "HSE06-D3(BJ)": 0.64, "rev-vdW-DF2": 0.37, "RPBE": 1.12, "ωB97M-V on a cluster": 0.68}, "agreement": "The slab's 3 methods with dispersion agree on the sign, and span 0.27 eV, or 73% of r²SCAN+rVV10's value. RPBE, without dispersion, has the same sign as r²SCAN+rVV10.", "zero_point_term_to_add_eV": {"r²SCAN+rVV10": 0.01}}, {"quantity": "reverse barrier", "definition": "The energy of the saddle less that of the path's end.", "eV": {"r²SCAN+rVV10": 0.61, "CCSD(T) on a cluster": 0.89, "HSE06-D3(BJ)": 0.74, "rev-vdW-DF2": 0.55, "RPBE": 0.72, "ωB97M-V on a cluster": 0.77}, "agreement": "The slab's 3 methods with dispersion span 0.19 eV, or 31% of r²SCAN+rVV10's value.", "zero_point_term_to_add_eV": {"r²SCAN+rVV10": -0.01}}, {"quantity": "largest rise", "definition": "Each method's own largest rise from one state to a later one, between the reactants and the products, among the states that it calculated. In r²SCAN+rVV10 it's from the adsorbed complex to the saddle.", "eV": {"r²SCAN+rVV10": 0.92, "CCSD(T) on a cluster": 1.09, "HSE06-D3(BJ)": 1.01, "rev-vdW-DF2": 0.8, "RPBE": 1.12, "ωB97M-V on a cluster": 1.06}, "agreement": "The slab's 3 methods with dispersion span 0.21 eV, or 23% of r²SCAN+rVV10's value.", "zero_point_term_to_add_eV": {"r²SCAN+rVV10": -0.01}}, {"quantity": "adsorption energy", "definition": "The energy of the adsorbed complex less that of the reactants apart. It's negative where the gas binds, before it reacts. Only places near the reacting sites were searched.", "eV": {"r²SCAN+rVV10": -0.54, "CCSD(T) on a cluster": -0.38, "HSE06-D3(BJ)": -0.37, "rev-vdW-DF2": -0.43, "RPBE": 0.46, "ωB97M-V on a cluster": -0.38}, "agreement": "The slab's 3 methods with dispersion agree on the sign, and span 0.17 eV, or 31% of r²SCAN+rVV10's value. RPBE, without dispersion, has the opposite sign to r²SCAN+rVV10.", "zero_point_term_to_add_eV": {"r²SCAN+rVV10": 0.03}}, {"quantity": "reaction energy", "definition": "The energy of the path's end less that of the reactants apart. It's negative where the step releases energy. The product is the minimum in which this path ends, and may not be the lowest.", "eV": {"r²SCAN+rVV10": -0.24, "CCSD(T) on a cluster": -0.18, "HSE06-D3(BJ)": -0.11, "rev-vdW-DF2": -0.18, "RPBE": 0.41, "ωB97M-V on a cluster": -0.09}, "agreement": "The slab's 3 methods with dispersion agree on the sign, and span 0.13 eV, or 54% of r²SCAN+rVV10's value. RPBE, without dispersion, has the opposite sign to r²SCAN+rVV10.", "zero_point_term_to_add_eV": {"r²SCAN+rVV10": 0.02}}, {"quantity": "reaction energy to the lowest product found", "definition": "The same equation's energy, to the lowest product of a separate search over sites and conformers, which a learned potential proposed and DFT relaxed. No path to that product was calculated. This case's series take this value. Its route or site: directly. In it O60 is bonded to Cl96 and Si46; Si72 is bonded to F98, F93, F92 and O70; Cl96 is bonded to O60, F97 and F99; F98 is bonded to Si72.", "eV": {"r²SCAN+rVV10": -0.67, "HSE06-D3(BJ)": -0.49, "rev-vdW-DF2": -0.49, "RPBE": 0.36}, "agreement": "The slab's 3 methods with dispersion agree on the sign, and span 0.18 eV, or 27% of r²SCAN+rVV10's value. RPBE, without dispersion, has the opposite sign to r²SCAN+rVV10."}], "rate_constants": {"about": "log₁₀ of rates in s⁻¹ over one saddle at one site, by harmonic transition-state theory. Each takes its method's energies, and r²SCAN+rVV10's quantum vibrations of the atoms that the zero-point terms cover, with those under 50 cm⁻¹ raised to that. The spread is that of the methods with dispersion. It isn't the whole error, since tunnelling, other paths, anharmonic motion and the other atoms' entropy are left out. None is given where a barrier is too low for the theory, or from a molecule that the method binds by under 3kT. They haven't been checked against measurements, and aren't rates of growth or etching.", "tables": [{"of": "From the gas over the saddle. It's for a free site and an ideal gas at 1 Torr, and holds while adsorbed molecules mostly desorb again. None is given where they would mostly fill the site.", "rates": [{"celsius": 25, "log10_per_second": {"r²SCAN+rVV10": -6.6, "CCSD(T) on a cluster": -12.3, "HSE06-D3(BJ)": -11.1, "rev-vdW-DF2": -6.5, "RPBE": -19.3, "ωB97M-V on a cluster": -11.8}, "spread_in_decades": 5.8}, {"celsius": 250, "log10_per_second": {"r²SCAN+rVV10": -3.5, "CCSD(T) on a cluster": -6.8, "HSE06-D3(BJ)": -6.1, "rev-vdW-DF2": -3.5, "RPBE": -10.8, "ωB97M-V on a cluster": -6.5}, "spread_in_decades": 3.3}, {"celsius": 600, "log10_per_second": {"r²SCAN+rVV10": -1.7, "CCSD(T) on a cluster": -3.7, "HSE06-D3(BJ)": -3.2, "rev-vdW-DF2": -1.7, "RPBE": -6.0, "ωB97M-V on a cluster": -3.5}, "spread_in_decades": 2.0}]}, {"of": "From the adsorbed complex over the saddle. The molecule can desorb instead, so this doesn't rank gases by how readily they react.", "rates": [{"celsius": 25, "log10_per_second": {"r²SCAN+rVV10": -3.5, "CCSD(T) on a cluster": -6.4, "HSE06-D3(BJ)": -5.1, "rev-vdW-DF2": -1.5, "RPBE": null, "ωB97M-V on a cluster": -5.9}, "spread_in_decades": 4.9}, {"celsius": 250, "log10_per_second": {"r²SCAN+rVV10": 3.0, "CCSD(T) on a cluster": 1.4, "HSE06-D3(BJ)": 2.1, "rev-vdW-DF2": 4.2, "RPBE": null, "ωB97M-V on a cluster": 1.7}, "spread_in_decades": 2.8}, {"celsius": 600, "log10_per_second": {"r²SCAN+rVV10": 6.5, "CCSD(T) on a cluster": 5.5, "HSE06-D3(BJ)": 6.0, "rev-vdW-DF2": 7.2, "RPBE": null, "ωB97M-V on a cluster": 5.7}, "spread_in_decades": 1.7}]}, {"of": "Backwards from the path's end over the saddle.", "rates": [{"celsius": 25, "log10_per_second": {"r²SCAN+rVV10": 1.6, "CCSD(T) on a cluster": -3.3, "HSE06-D3(BJ)": -0.7, "rev-vdW-DF2": 2.6, "RPBE": -0.3, "ωB97M-V on a cluster": -1.2}, "spread_in_decades": 5.9}, {"celsius": 250, "log10_per_second": {"r²SCAN+rVV10": 5.9, "CCSD(T) on a cluster": 3.2, "HSE06-D3(BJ)": 4.6, "rev-vdW-DF2": 6.5, "RPBE": 4.8, "ωB97M-V on a cluster": 4.3}, "spread_in_decades": 3.3}, {"celsius": 600, "log10_per_second": {"r²SCAN+rVV10": 8.2, "CCSD(T) on a cluster": 6.6, "HSE06-D3(BJ)": 7.4, "rev-vdW-DF2": 8.6, "RPBE": 7.6, "ωB97M-V on a cluster": 7.3}, "spread_in_decades": 2.0}]}]}, "states": {"about": "All of these are r²SCAN+rVV10's, unless a key names another method. An atom's number is its place in the cell, and a bonded neighbour is any atom within about 1.3 times the sum of the covalent radii, which at a saddle can be a mere contact. Energies count from the surface before the step, with any arriving gas far away. An imaginary wavenumber is from DFT's curvature along a direction that the optimiser's model gave, so its size is roughly a lower limit. A slab's gap and edges are those of the whole thin slab at its k-points, surface states and underside included, so they aren't the material's own. Where a molecule has no bound empty level, its LUMO is a state of its box. The dipole is the whole cell's, and is positive where its positive end is on top. Bader's charges are from VASP's smooth valence density, in basins that critic2 found, and in tests lay up to 0.23 e from those of our DFT code (about 6% of Si's, and 10% of H's). ", "in_order": [{"state": "the surface before the step", "is": "a minimum", "lengths_Å": {"Si72–O70": 1.61}, "bonded_neighbours_Å": {"O70": "Si79 1.61, Si72 1.61", "Si72": "F92 1.56, F93 1.58, O60 1.60, O70 1.61"}, "bader_charges_e": {"O70": -1.61, "Si72": 3.27}, "gap_eV": {"r²SCAN+rVV10": 6.49, "HSE06-D3(BJ)": 7.63}, "band_edges_from_the_vacuum_eV": {"r²SCAN+rVV10": {"highest_filled": -8.85, "lowest_empty": -2.36}, "HSE06-D3(BJ)": {"highest_filled": -9.82, "lowest_empty": -2.19}}, "dipole_e_Å": -0.9, "angles_deg": {"Si72–O70–Si79": 128}}, {"state": "the arriving gas", "is": "a molecule of ClF₃", "lengths_Å": {"F97–Cl96": 1.72}, "bonded_neighbours_Å": {"Cl96": "F98 1.61, F97 1.72, F99 1.72", "F97": "Cl96 1.72"}, "bader_charges_e": {"Cl96": 1.3, "F97": -0.47}, "homo_lumo_gap_eV": {"r²SCAN+rVV10": 3.45, "HSE06-D3(BJ)": 5.15}}, {"state": "the adsorbed complex", "is": "a minimum off the path, the lowest that was found with the gas whole, which may lie at another site", "energy_eV": -0.54, "lengths_Å": {"F97–Cl96": 1.72, "Cl96–O38": 2.83, "F97–Si45": 3.19}, "bonded_neighbours_Å": {"O38": "Si34 1.64, Si45 1.65", "Si45": "O59 1.61, O55 1.62, O38 1.65, O32 1.66", "Cl96": "F98 1.61, F97 1.72, F99 1.74", "F97": "Cl96 1.72"}, "bader_charges_e": {"O38": -1.61, "Si45": 3.24, "Cl96": 1.29, "F97": -0.47, "sum over the atoms from the gas": -0.03}, "gap_eV": {"r²SCAN+rVV10": 3.6, "HSE06-D3(BJ)": 5.3}, "dipole_e_Å": -0.92}, {"state": "the path's start", "is": "a minimum", "energy_eV": -0.26, "lengths_Å": {"Si72–F97": 2.86, "O70–Cl96": 2.85, "F97–Cl96": 1.75, "Si72–O70": 1.63}}, {"state": "the saddle", "is": "a saddle", "energy_eV": 0.37, "lengths_Å": {"Si72–F97": 1.72, "O70–Cl96": 2.2, "F97–Cl96": 2.09, "Si72–O70": 1.85}, "angles_deg": {"Cl96–F97–Si72": 112, "O70–Si72–F97": 80, "F97–Cl96–O70": 65, "Si72–O70–Cl96": 103}, "bonded_neighbours_Å": {"O70": "Si79 1.63, Si72 1.85", "Si72": "F93 1.61, F92 1.61, F97 1.72, O60 1.62, O70 1.85", "Cl96": "F99 1.63, F98 1.65, F97 2.09", "F97": "Si72 1.72, Cl96 2.09"}, "bader_charges_e": {"O70": -1.45, "Si72": 3.29, "Cl96": 1.29, "F97": -0.72, "sum over the atoms from the gas": -0.18}, "gap_eV": {"r²SCAN+rVV10": 2.9, "HSE06-D3(BJ)": 4.24}, "dipole_e_Å": -0.62}, {"state": "the path's end", "is": "a minimum", "energy_eV": -0.24, "lengths_Å": {"Si72–F97": 1.58, "O70–Cl96": 1.82, "F97–Cl96": 2.64, "Si72–O70": 3.15}, "bonded_neighbours_Å": {"O70": "Si79 1.63, Cl96 1.82", "Si72": "F93 1.56, F92 1.56, F97 1.58, O60 1.60", "Cl96": "F99 1.62, F98 1.73, O70 1.82", "F97": "Si72 1.58"}, "bader_charges_e": {"O70": -1.18, "Si72": 3.28, "Cl96": 1.23, "F97": -0.83, "sum over the atoms from the gas": -0.45}, "gap_eV": {"r²SCAN+rVV10": 3.41, "HSE06-D3(BJ)": 5.02}, "dipole_e_Å": -1.02}]}, "structures": {"about": "Positions in Å of the reacting groups and the atoms that hold them, with the vacuum along +z. The minima and saddles are r²SCAN+rVV10's. The slab is periodic in its plane, so two bonded atoms may be printed a cell apart.", "the path's start": "O60 8.00 5.93 13.04; O70 9.72 6.65 14.99; Si72 8.59 5.60 14.49; Si79 11.33 6.46 14.90; F92 7.47 5.47 15.56; F93 9.34 4.20 14.43; Cl96 8.21 8.49 16.55; F97 7.27 8.05 15.14; F98 6.86 9.12 17.16; F99 9.02 8.98 17.97", "the saddle": "O60 8.00 6.00 13.08; O70 9.65 6.85 14.89; Si72 8.13 5.81 14.69; Si79 11.23 6.47 14.83; F92 6.74 5.07 15.02; F93 9.06 4.54 15.00; Cl96 8.92 8.51 16.15; F97 7.48 7.10 15.63; F98 7.90 9.37 17.11; F99 10.19 9.51 16.38", "the path's end": "O60 7.79 5.91 13.04; O70 9.77 7.58 14.68; Si72 7.22 5.72 14.52; Si79 11.16 6.75 14.85; F92 5.85 4.98 14.54; F93 8.31 4.98 15.36; Cl96 9.04 8.45 16.10; F97 6.95 7.09 15.26; F98 8.36 9.35 17.41; F99 10.27 9.52 16.11"}, "notes_on_the_results": {"doubts": ["This is one patch of 1.5 nm² of one glass, whose sites differ from each other and from other patches'. It has strained small rings, and hollows about 5 Å deep. Its highest filled level lies at its back.", "Another proposed path, which might be lower, came to nothing in DFT. The etchant had already reacted where the path began.", "In the lowest product an F also bridges the Cl and another Si, which the equation doesn't show, and its energy includes."]}, "run_times": ["search for the lowest product with the learned potential PET-MAD and D3(BJ), 2 runs (99 atoms): 313 to 326 s each on 16 vCPUs (AMD EPYC).", "search for the step's paths with the learned potential PET-MAD and D3(BJ) (99 atoms): 2,202 s on 16 vCPUs (AMD EPYC).", "starts for a second search with the learned potential PET-MAD and D3(BJ) (99 atoms): 628 s on 8 vCPUs (AMD EPYC).", "searches for saddles and their ends with a learned potential, and not DFT (99 atoms): 67 s on one shared H100.", "single points on a second search's paths with the learned potential PET-MAD and D3(BJ) (99 atoms): 75 s on 4 vCPUs (AMD EPYC).", "first guesses at the step's saddles with the learned potential PET-MAD and D3(BJ) (99 atoms): 430 s on 16 vCPUs (AMD EPYC).", "relaxations with a learned potential, and not DFT (99 atoms): 34 s on one shared H100.", "checks of the proposed structures with the learned potential PET-MAD and D3(BJ) (99 atoms): 26 s on 8 vCPUs (AMD EPYC).", "single points of a molecule or a capped cluster in HSE06-D3(BJ), ωB97M-V, r²SCAN+rVV10, in a triple-zeta basis, in PySCF, 5 runs (4 to 14 atoms): 24 to 148 s each on 8 vCPUs (AMD EPYC, Intel Xeon).", "CCSD(T) of a molecule or a capped cluster in a triple-zeta basis, with MP2 in a quadruple-zeta one, in PySCF, 2 runs (4 to 10 atoms): 34 to 118 s each on 8 vCPUs (AMD EPYC).", "CCSD(T) of a molecule or a capped cluster in a triple-zeta basis, with MP2 in a quadruple-zeta one, in PySCF, 3 runs (14 atoms): 1,243 to 1,547 s each on 16 vCPUs (AMD EPYC, Intel Xeon)."]}